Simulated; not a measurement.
{"formula": "Zr2CoZn", "space_group": "P4/mmm", "property": "optical response and colour of a metal", "method": {"name": "r²SCAN", "program": "dft", "known_error": "In our tests on 21 metals, its reflectance near 633 nm missed the measured one by 4 percentage points in the median, but by 19 to 28 in copper, TiN and AuAl₂, and in an earlier test by 38 in VN."}, "notes": ["The spectrum is that of independent particles, without local fields or spin–orbit coupling. The free electrons' damping isn't calculated, but taken as 0.1 eV. The transitions between bands are smeared by 0.1 eV, and their lifetimes, which would smooth peaks and dips, are left out.", "A reflectance is a flat surface's at normal incidence, and the colour is that of its mirror reflection in daylight. They and ε are means over polarisations. The film is free-standing and has that mean ε, and the sunlight is AM1.5G. The sphere is far smaller than the wavelength, and a value for a range is a mean over photon energy. The dip is the lowest clear local minimum from 390 to 750 nm, and its place is only rough.", "These are the figures of the magnetic order that is given, and can change much with that order. The plasma energy and colour can be far off if the moments are false.", "The lowest plasmon is taken as the first energy at which ε₁ rises through zero with an ε₂ under 2, or under 5 if that zero is sharp. The strongest peak of energy loss can lie far higher. Over 8 eV ε₁ often grazes zero, so the plasmon can be many eV wide, and another zero could have counted. Its energy hasn't been tested against measurement.", "The remaining notes are on the crystal's structure and ground state.", "r²SCAN puts the magnetic metals Cr, Fe and Co too low in energy beside many of their compounds, so one that has been made can seem unstable, most of all where that element is among its competing phases.", "r²SCAN can give a metal moments that are too large, or that the real one lacks, and can choose the wrong order."], "values": {"unscreened_plasma_energy_of_free_electrons_eV": 2.84, "least_unscreened_plasma_energy_over_polarisations_eV": 2.25, "polarisation_of_plasmon_and_onset": "across c", "lowest_plasmon_eV": 14.78, "interband_onset_eV": null, "reflectance_percent": {"450 nm": 46, "550 nm": 51, "633 nm": 54, "650 nm": 53}, "permittivity_at_633_nm": {"ε1": 4.7, "ε2": 23}, "dip_in_reflectance": {"wavelength_nm": 420, "reflectance_percent": 45}, "interband_ε2": {"0.5 eV": 32, "0.75 eV": 52, "1 eV": 39, "1.25 eV": 22, "1.5 eV": 20, "2 eV": 22, "3 eV": 16, "5 eV": 8.8}, "colour_CIELAB": {"L*": 77, "a*": 0, "b*": 5, "C*": 5}, "sunlight_absorbed_by_an_opaque_piece_percent": 46, "daylight_through_a_10_nm_film_percent": 23, "width_of_hyperbolic_range_eV": 0.0, "absorption_of_a_small_sphere_in_water_um2_per_um3": {"400 to 700 nm": 13, "700 to 1350 nm": 5.3}, "mean_interband_ε2_from_800_to_2500_nm": 34}, "structure": {"cell": {"a": 3.247, "c": 6.634}, "sites": [["Zr", "2g", 0, 0, 0.2401], ["Co", "1c", 0.5, 0.5, 0], ["Zn", "1d", 0.5, 0.5, 0.5]], "relaxed_in": "r²SCAN", "starting_structure": "a calculated one from the Alexandria database"}, "ground_state": {"method": "r²SCAN", "program": "dft", "energy_above_hull_meV_per_atom": 18, "magnetic_order": "antiferromagnetic"}, "notes_on_the_results": {"notes": ["The free electrons' plasma energy is 2.84 eV (3.1 across c and 2.3 along c). The plasmon is given for light polarised across c, where the crystal conducts best. That polarisation's ε₁ first rises through zero at 0.55 eV, but with an ε₂ of 35 that is too damped to count as a plasmon. The lowest zero that is sharp, or has little loss, is the plasmon at 14.78 eV.", "Up to 8 eV, the mean ε₂ of the transitions between bands has a local peak of 54 at 0.8 eV. For light polarised across c, the ε₂ of the transitions between bands is already over 1 at 0.3 eV, the lowest energy that is looked at, so no onset is given. A clear window, in which it stays under 1 just above the plasmon, is looked for only where the plasmon lies under 5 eV.", "At 633 nm, by axis, ε is 8.0 + 23i across c and −1.9 + 22i along c. Depending on the polarisation, it reflects 52% across c and 57% along c, a contrast of 5 points.", "The absorption of a small sphere of it in water has no strong, clear peak between 0.5 and 5 eV, but rises to 60 μm² per μm³ by 5 eV. The sphere's plasmon needs ε₁ near −3.5 and a small ε₂.", "From 1.83 eV to 2.30 eV, ε₁ is negative for one polarisation and positive for another, and that is the widest of several such stretches. But to count as hyperbolic it has to be larger in size than ε₂ in both, and no such range is 0.05 eV wide. Within that stretch it comes nearest at 1.96 eV, where ε is 7.9 + 23i across c and −1.9 + 22i along c."]}, "run_times": {"this_property": ["r²SCAN single point with independent-particle optics (8 atoms, 1,536 k-points, 768-point k-mesh for the optics, 126 bands, k·p interpolation between the k-points, spin-polarised): 63 s on 16 vCPUs (AMD EPYC)."]}}